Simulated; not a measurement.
{"formula": "C12H8MnN10", "space_group": "P-1", "property": "altermagnetism and spin splitting", "method": {"name": "r²SCAN+rVV10", "program": "dft", "known_error": "Its classing of a given order agreed with a second analysis for all 137 antiferromagnets in our tests, so it is as sure as the calculated order and structure."}, "notes": ["The remaining notes are on the crystal's structure and ground state.", "Without a U, the gap in r²SCAN+rVV10 of a compound with moments on an open d shell can be several times too narrow.", "r²SCAN+rVV10 can choose the wrong magnetic order, or give one to a crystal that really has none."], "caution": "The crystal's structure or ground state is in some doubt; see the notes after the results.", "structure": {"cell": {"a": 6.256, "b": 7.236, "c": 8.351, "alpha": 86.47, "beta": 68.04, "gamma": 88.79}, "sites": [["Mn", "1a", 0, 0, 0], ["C", "2i", 0.0839, 0.7362, 0.5376], ["C", "2i", 0.1158, 0.2818, 0.4974], ["C", "2i", 0.2373, 0.8937, 0.2628], ["C", "2i", 0.2685, 0.826, 0.4123], ["C", "2i", 0.3015, 0.3707, 0.9254], ["C", "2i", 0.3462, 0.6806, 0.85], ["N", "2i", 0.0406, 0.8742, 0.2389], ["N", "2i", 0.1377, 0.2152, 0.642], ["N", "2i", 0.2169, 0.2329, 1.0017], ["N", "2i", 0.3022, 0.8391, 0.8501], ["N", "2i", 0.415, 0.5115, 0.8333], ["H", "2i", 0.0892, 0.6818, 0.6597], ["H", "2i", 0.2656, 0.3543, 0.4057], ["H", "2i", 0.3725, 0.9685, 0.1591], ["H", "2i", 0.4329, 0.8446, 0.4252]], "relaxed_in": "r²SCAN+rVV10", "starting_structure": "a measured one from the Crystallography Open Database"}, "values": {"is_altermagnet": false, "largest_spin_moment_within_a_sphere_μB": 4.18}, "ground_state": {"method": "r²SCAN+rVV10", "program": "dft", "energy_above_hull_meV_per_atom": 323, "magnetic_order": "antiferromagnetic"}, "notes_on_the_results": {"notes": ["In the calculated order, spins are parallel out to 6.26 Å, and opposed in all of the Mn–Mn pairs at 7.24 Å and in none at 8.35 Å. The real crystal's pattern can be another.", "It isn't an altermagnet, since a translation takes one spin's atoms to the other's, which makes the two spins' bands the same at every k-point. None of the orders that were searched is one.", "The remaining notes are on the crystal's structure and ground state.", "The crystal's relaxation moved far from the starting structure.", "Its volume ends 10% smaller and its cell's c ends 8% shorter than in the measured structure from which it began. The calculation leaves out thermal and zero-point expansion."]}}